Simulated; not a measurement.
{"formula": "UO3", "space_group": "Pm-3m", "property": "point defect", "of": {"defect": "Nb on U's site"}, "method": {"name": "HSE06 supercell at one k-point, with the atoms held where r²SCAN left them after a search in PBEsol, and corrected for its size", "program": "VASP 6.6.1, with our DFT code for the band gap and the permittivities, and pydefect 0.10.1 for the correction"}, "notes": ["Where Nb has a partly filled d or f shell, its levels are less sure, since its structures and spins come from semilocal functionals, and a hybrid too can misplace such a shell. Much of the conduction-band bottom lies on U, whose 5f levels r²SCAN misplaces, so the defect's levels are less sure than usual.", "This Nb has no valence electron left to give once the defect's charge is −1, so at +1 the further holes are on the host's atoms. Only the nearest neighbours are listed, so longer bonds may be left out.", "The remaining notes are on the crystal's structure and ground state.", "A real form can lie above another if it is made at high pressure or temperature. DFT can also misrank two forms, as r²SCAN puts rutile above anatase, and hcp Co above bcc.", "Where empty 5f levels set the gap, that in r²SCAN can be far narrower than a hybrid functional's, and we haven't tested it against measurement.", "With spin–orbit coupling a gap in r²SCAN is usually too narrow, so it needn't be nearer the real one than the gap without."], "caution": "Some of these results are doubtful; see the notes after them.", "values": {"host_band_gap_eV": 3.24, "stable_charges": [2, 1, 0, -1], "transition_levels": [{"charges": "+2/+1", "above_valence_band_eV": 1.03, "below_conduction_band_eV": 2.22}, {"charges": "+1/0", "above_valence_band_eV": 1.49, "below_conduction_band_eV": 1.76}, {"charges": "0/-1", "above_valence_band_eV": 2.15, "below_conduction_band_eV": 1.09}]}, "structure": {"cell": {"a": 4.14}, "sites": [["U", "1a", 0, 0, 0], ["O", "3d", 0.5, 0, 0]], "relaxed_in": "r²SCAN", "starting_structure": "a measured one from the Crystallography Open Database"}, "ground_state": {"method": "r²SCAN", "program": "our DFT code", "energy_above_hull_meV_per_atom": 19, "magnetic_order": "none"}, "notes_on_the_results": {"notes": ["The perfect crystal gains by a distortion that a defect or a carrier set off in another calculation, so it is probably unstable at 0 K, and these numbers are for the undistorted form.", "Charges from +3 to −1 were calculated, in a supercell of 48 atoms whose images lie 10.1 Å apart. There, at one mean-value k-point, away from Γ, VASP relaxed 15 defect structures with PBEsol, and then, with r²SCAN, the best at each charge that the defect held. A relaxation stops, often at its first step in the second functional, once it is predicted to gain under 4 meV more in the first or 8 meV in the second, and that gain is counted. One that runs out of steps may have up to 50 meV left. The size correction (after Kumagai and Oba) uses a static permittivity of 23.", "VASP then ran HSE06 on four of the defect's structures and on the perfect cell, with the atoms held. Those are the states that were stable in r²SCAN or might become so, with any other spin that lay lowest in PBEsol but that neither of the two could hold, and the hybrid hasn't tested any other charge. The valence-band top is the perfect cell's highest level, moved by r²SCAN's step from its k-point to the true top, and the gap of 3.2 eV is HSE06's by our DFT code. These values leave out spin–orbit coupling, which narrows the ground state's gap by 0.84 eV.", "As the Fermi level rises through the gap, the defect's charge goes from +2 to +1, then 0, then −1. (+2/+1) lies 1.03 eV above the valence-band top and 2.22 eV below the conduction-band bottom. (+1/0) lies 1.49 eV above the valence-band top and 1.76 eV below the conduction-band bottom. (0/−1) lies 2.15 eV above the valence-band top and 1.09 eV below the conduction-band bottom.", "Counting from the valence-band top, the study from r²SCAN's energies, in the same gap, has (+2/−1) at 1.04 eV.", "At a charge of −1, it has 6 O at 2.00 to 2.04 Å, where U had 6 O at 2.07 Å. At a charge of 0, with one unpaired electron and 67% of the atoms' spin on one O, it has 6 O at 1.88 to 2.13 Å, where U had 6 O at 2.07 Å. At a charge of +1, it has 6 O at 1.85 to 2.12 Å, where U had 6 O at 2.07 Å, and 2 O atoms have moved 0.8 Å off their sites, and two O have formed a bond of 1.47 Å. At a charge of +2, with one unpaired electron and 92% of the atoms' spin on two O, it has 6 O at 1.82 to 2.24 Å, where U had 6 O at 2.07 Å, and lies 0.4 Å off the site, and 2 O atoms have moved 0.8 to 0.9 Å off their sites, and two O have formed a bond of 1.33 Å.", "At a charge of 0, HSE06 leaves a force of 1.2 eV/Å, net of any in the perfect cell, on an atom, so that state might gain up to some tenths of an eV by relaxing.", "HSE06 often makes so wide a gap too narrow, by a few tenths of an eV or, in the widest, by over 2 eV, so levels may lie further from one edge or both than is given, and one just inside the true gap may be missed.", "The remaining notes are on the crystal's structure and ground state.", "The crystal lies 19 meV per atom above another structure of this formula, one from our own calculations in space group I4/mmm."], "on_the_method": {"known_error": "Only two deep acceptors' levels were checked, which were 0.06 and 0.13 eV deeper than measured."}}, "run_times": {"this_property": ["Our DFT code, r²SCAN single point (4 atoms, 128 k-points): 2 s on 4 vCPUs (AMD EPYC).", "Our DFT code, HSE06 single point (4 atoms, 128 k-points): 5 s on 16 vCPUs (Intel Xeon).", "Our DFT code, r²SCAN single point with band energies (4 atoms, 256 k-points, bands at 4 k-points): 6 s on 4 vCPUs (Intel Xeon).", "Our DFT code, r²SCAN DFPT Γ-point phonons, permittivity and Born charges with their ground state (4 atoms, 256 k-points, 256-point k-mesh for the field's response in a reduced basis, 800-point k-mesh for the sum of the electric susceptibility): 91 s on 4 vCPUs (Intel Xeon).", "pydefect, finite-size charge corrections, 25 runs: 2 to 4 s each on 4 vCPUs (AMD EPYC), summing to 65 s.", "Its runs, timed or not, include those on the perfect crystal, and the semilocal search for the defect's structures."]}}